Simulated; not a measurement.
{"formula": "Y6Te3Se2", "space_group": "R-3m", "property": "orbital make-up of the electronic states", "method": {"name": "r²SCAN+rVV10, with Löwdin's projections of the states", "program": "our DFT code", "known_error": "In our tests on 61 crystals, our DFT code and VASP agreed within 0.05 eV on a centre and 1 point on a share nine times in ten, but another choice of orbitals often changes a share by 10 to 60% of itself, and typically moves a centre by 0.1 eV, or by 0.3 for an early metal's d and 0.7 for a metal's p."}, "notes": ["Our DFT code projects the states on free atoms' orbitals, made orthogonal by Löwdin's method, and our own script averages over energy, so counts and shares are approximate.", "A shell's centre is the mean energy of the middle 80% of its filled states, over all its element's atoms, and its marks are the means around their 10% and 90% points. Its count includes its share of the bonds, so a formally empty shell has one too.", "Energies are from the Fermi level, and states are counted down to −17 eV. A shell may have gaps between its marks, so its centre is a mean and needn't be a level. Weight in a distant band can pull a mark far out, and the centre too.", "Densities of states are of both spins, and are converged to about 5%, except beside narrow peaks and in dips. Those at the Fermi level are averaged over about 0.1 eV, so beside a steep edge they take in its tail.", "The rest of the states lies in shells that aren't named, such as most elements' outer s, or in no orbital, as between the atoms. Most metals' empty p shells aren't projected on, so their neighbours' counts and shares take in part of that weight.", "The d shell of Y is wide enough to take in part of the neighbours' states, so its weight in the filled states and at the Fermi level can be too high.", "These states are calculated without spin–orbit coupling, which would split Se 4p and Te 5p."], "caution": "The crystal's structure or ground state is in some doubt; see the notes after the results.", "structure": {"cell": {"a": 4.128, "c": 62.264}, "sites": [["Y", "6c", 0, 0, 0.093], ["Y", "6c", 0, 0, 0.1893], ["Y", "6c", 0, 0, 0.3628], ["Te", "3a", 0, 0, 0], ["Te", "6c", 0, 0, 0.2722], ["Se", "6c", 0, 0, 0.4512]], "relaxed_in": "r²SCAN+rVV10", "starting_structure": "a calculated one from the Alexandria database"}, "values": {"filled_shells": {"Y 4d": {"electrons_per_atom": 2.2, "centre_eV": -2.97, "lower_mark_eV": null, "upper_mark_eV": -0.3}, "Te 5s": {"electrons_per_atom": 1.6, "centre_eV": -12.95, "lower_mark_eV": -13.4, "upper_mark_eV": -12.5}, "Te 5p": {"electrons_per_atom": 4.5, "centre_eV": -4.63, "lower_mark_eV": -6.0, "upper_mark_eV": -3.4}, "Se 4p": {"electrons_per_atom": 4.5, "centre_eV": -5.12, "lower_mark_eV": -6.1, "upper_mark_eV": -4.3}}, "states_at_the_fermi_level_per_eV_per_atom": 0.42, "mean_states_per_eV_per_atom_in_ranges_from_the_fermi_level": {"−1.5 to 0 eV": 0.45, "−0.3 to 0 eV": 0.44, "0 to 0.3 eV": 0.61, "0 to 1.5 eV": 0.84}, "shares_at_the_fermi_level_percent": {"Y 4d": 82, "Te 5p": 4, "Se 4p": 3, "the rest": 10}, "states_at_the_fermi_level_per_eV_per_atom_of_its_element": {"Y 4d": 0.64, "Te 5s": 0.008, "Te 5p": 0.063, "Se 4p": 0.065}}, "ground_state": {"method": "r²SCAN+rVV10", "program": "our DFT code", "energy_above_hull_meV_per_atom": 75, "magnetic_order": "ferromagnetic", "kind_of_order_is_decided_in_this_method": false}, "notes_on_the_results": {"notes": ["Part of Y 4d lies far down, among the s bands, which pull its lower mark down to −8.9 eV, so that isn't given as a value.", "Within 1.5 eV of the Fermi level the density of states, per eV and atom and averaged over about 0.1 eV, is highest (1.23) at the upper end of that range. Within 1.5 eV of the Fermi level it is lowest (0.26) at the lower end of that range.", "The remaining notes are on the crystal's structure and ground state.", "The magnetic order is undecided, since the lowest states are too close to rank with confidence. DFT often gives a metal weak moments that the real one lacks, so this one's may not be real."]}, "run_times": {"this_property": ["Our DFT code, r²SCAN+rVV10 single point with density of states (11 atoms, 10×10×10 k-mesh, 18×18×18 k-mesh for the density of states, spin-polarised): 5.3 min on 16 vCPUs (Intel Xeon)."]}}